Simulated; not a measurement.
{"formula": "Eu(OH)At", "space_group": "Pnma", "property": "refractive index and optical absorption", "method": {"name": "r²SCAN by independent particles, moved to HSE06's gap, without excitons, local fields, phonons or spin–orbit coupling", "program": "dft", "known_error": "In our test on PbTe, whose gap spin–orbit coupling nearly closes, this method falsely made it a solar cell of 28% efficiency."}, "notes": ["Spin–orbit coupling, which is left out, may change the gap and this spectrum.", "The onsets share the error of HSE06's gap. In our tests on three rock-salt chalcogenides of divalent europium, HSE06's gap was 1 to 1.5 eV narrower than the measured one, and we have no test on its other compounds.", "The remaining notes are on the crystal's structure and ground state.", "Nearly all the compounds of At from which the hull is built are copies of like elements' compounds, so a missing competing phase is likelier than usual.", "r²SCAN can make the volume of a compound of divalent Eu 5% too small. Spin–orbit coupling, left out unless a result names it, is strong in At. In our r²SCAN tests it raised four astatides' formation energies by 0.2 eV per At atom, lowered KAtF₄'s by as much, and narrowed the astatides' gaps by up to 0.9 eV.", "r²SCAN puts europium's filled 4f states too high, so the real gap may be much wider than r²SCAN's.", "The ground state's two gaps alone don't show whether spin–orbit coupling has inverted the bands.", "With spin–orbit coupling a gap in r²SCAN is usually too narrow, unless the bands are inverted, so it needn't be nearer the real one than the gap without.", "r²SCAN can choose the wrong magnetic order, or give one to a crystal that really has none."], "caution": "Some of these results are doubtful; see the notes after them.", "structure": {"cell": {"a": 7.865, "b": 4.252, "c": 10.94}, "sites": [["Eu", "4c", 0.1762, 0.25, 0.0765], ["O", "4c", 0.3718, 0.25, 0.4684], ["H", "4c", 0.2934, 0.25, 0.4004], ["At", "4c", 0.4731, 0.25, 0.8205]], "relaxed_in": "r²SCAN", "starting_structure": "a guess, made by putting other elements into another crystal's structure, with its cell estimated from like compounds, by learned potentials and a fit to DFT's volumes"}, "values": {"refractive_index_at_long_wavelengths": 2.03, "electronic_permittivity": 4.1, "refractive_index_at_589_nm": 2.13, "refractive_index_at_589_nm_by_polarisation": {"along a": 2.12, "along b": 2.16, "along c": 2.1}, "birefringence_at_long_wavelengths": 0.045, "birefringence_at_589_nm": 0.057, "abbe_number": null, "onset_of_direct_absorption_at_1_per_μm_eV": 2.76, "onset_above_band_gap_eV": 0.72, "onset_of_direct_absorption_at_10_per_μm_eV": 3.33, "direct_absorption_at_589_nm_per_μm": 0.017, "efficiency_of_an_ideal_solar_cell_0.5_μm_thick_by_direct_absorption_percent": 10.4}, "ground_state": {"method": "r²SCAN", "program": "dft", "energy_above_hull_meV_per_atom": 0, "magnetic_order": "ferromagnetic"}, "notes_on_the_results": {"notes": ["Spin–orbit coupling takes much of r²SCAN's gap, so this spectrum, which lacks it, may be far from the real one.", "Every transition is moved up by 1.77 eV, which makes the least direct gap 2.09 eV, as in HSE06. The band gap in HSE06 is 2.04 eV, and without phonons nothing is absorbed between the two.", "The transition across r²SCAN's least direct gap, at Γ, is weak: its Kane energy 2|p|²/m is 0.01 eV, as a mean over polarisations (0.02 along a, 0.00 along b and 0.01 along c). That is summed over the 4 transitions within about 0.03 eV of the lowest. The first transition at that point whose mean Kane energy is 1 eV or more lies 3.00 eV higher.", "Direct absorption that is under 1 per μm, but can still matter in a thick piece, begins at the least direct gap of 2.09 eV.", "Some polarisation reaches 1 per μm at 2.71 eV, and at 2.93 eV all of them do, a spread of 0.22 eV. By axis, it is first reached at 2.78 eV along a, 2.71 eV along b and 2.93 eV along c.", "Up to 9 eV, the mean ε₂, smoothed by 0.1 eV, has peaks of 2.0 at 3.5 eV and 8.7 at 8.1 eV.", "Light of 589 nm lies above the direct gap, so the index there is the real part of a complex one, which we haven't tested and which can change fast with the wavelength. The mean index rises by 0.0782 from 656 to 486 nm, for an Abbe number of 14.4, which doesn't count, since the crystal absorbs at or near those wavelengths.", "Sunlight (AM1.5G) offers 13.6 mA/cm² above the band gap of 2.04 eV, of which a film 500 nm thick on a mirror, with no reflection at its front, absorbs 6.6 by direct transitions. With only the radiative loss of a perfect absorber with that gap, a film's efficiency would be 10.4%. That is as uncertain as the absorption near the edge.", "The shift exceeds the gap that it corrects, so the strength of the absorption near the edge is uncertain. Where that absorption is strong, the index is uncertain too, even at long wavelengths. In a magnet one shift for all transitions is crude, and those within an ion's own shell, which colour many such crystals, are missing. With At, spin–orbit coupling could lower the edge by anything from almost nothing to about 1.2 eV, and no value from this spectrum is corrected for that. If p, d or f levels of At form a band edge, spin–orbit coupling mixes them, which can brighten a weak or forbidden transition, though not one that parity forbids, and can shrink the spread between polarisations. r²SCAN misplaces the f levels of Eu, so the transitions from or to them are unreliable."]}, "run_times": {"this_property": ["HSE06 single point with band energies (16 atoms, 30 k-points, bands at 8 k-points, spin-polarised): 2.2 min on 16 vCPUs (Intel Xeon).", "r²SCAN single point with independent-particle optics, 2 runs (16 atoms, 112 k-points, spin-polarised): 83 s (1 k-point for the optics, 69 empty bands) and 14 min (117 empty bands, k·p interpolation between the k-points) on 16 vCPUs (Intel Xeon).", "Together these used 4.7 vCPU-hours."]}}